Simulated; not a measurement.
{"formula": "Y4Ga2O9", "space_group": "Pbcn", "property": "Bader charges", "method": {"name": "r²SCAN, with Bader's analysis of the density", "program": "our DFT code", "known_error": "In our tests on over 100 crystals, our DFT code's and VASP's mean charges of an element differed by 0.01 e in the median, and by about 0.3 e at most, in perchlorates, where our DFT code's match a calculation with all the electrons."}, "notes": ["Sites are numbered by element in the order of the structure's list, and are given only where an element's atoms differ by 0.05 e or more.", "A Bader charge is not an oxidation state: in a salt it's usually smaller, and in an alloy it also counts how the atoms share the space.", "Our own script averages the atoms' charges, and gives any maximum of the density on a bond between two like atoms of a non-metal or metalloid to those atoms.", "The remaining notes are on the crystal's structure and ground state.", "The gap in r²SCAN is typically 20 to 30% too narrow, by our tests."], "caution": "The crystal's structure or ground state is in some doubt; see the notes after the results.", "structure": {"cell": {"a": 11.45, "b": 6.033, "c": 10.967}, "sites": [["Y", "8d", 0.0005, 0.2499, 0.0844], ["Y", "8d", 0.1394, 0.2291, 0.7921], ["Ga", "8d", 0.2281, 0.4418, 0.5399], ["O", "4c", 0, 0.035, 0.25], ["O", "8d", 0.0542, 0.3847, 0.6134], ["O", "8d", 0.1169, 0.0435, 0.9697], ["O", "8d", 0.1755, 0.4342, 0.3781], ["O", "8d", 0.2245, 0.2999, 0.1349]], "relaxed_in": "r²SCAN", "starting_structure": "a calculated one from the Materials Project"}, "values": {"mean_charges_e": {"Y": 2.23, "Ga": 1.9, "O": -1.41}, "charges_of_unlike_sites_e": {"O1": -1.45, "O2": -1.45, "O3": -1.41, "O4": -1.4, "O5": -1.37}, "mean_basin_volumes_Å3": {"Y": 12.5, "Ga": 7.8, "O": 13.7}}, "ground_state": {"method": "r²SCAN", "program": "our DFT code", "energy_above_hull_meV_per_atom": 71, "magnetic_order": "none"}, "notes_on_the_results": {"notes": ["The remaining notes are on the crystal's structure and ground state.", "Another structure of this formula, one from the Materials Project in space group P2_1/c, lies 42 meV per atom below the crystal."]}, "run_times": {"this_property": ["Our DFT code, r²SCAN single point with Bader charges (60 atoms, 54 k-points): 26 s on 16 vCPUs (AMD EPYC)."]}}